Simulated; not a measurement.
{"material": "amorphous Si₇₆Ba₁₄Al₁₀ oxynitride with 16% N", "nominal_atomic_percent": {"Al": 3.74, "Ba": 5.23, "N": 10.02, "O": 52.61, "Si": 28.4}, "how_its_cells_were_made": "The learned potential PET-MAD-S 1.6 cooled 6 melts of about 101 atoms (starting temperature 3800 to 4500 K) at 83 to 99 K/ps, with its pressure corrected to DFT's, to 45% of their starting temperature, and then to 300 K in a few ps. VASP, in r²SCAN+rVV10 without spin, then relaxed each glass's atoms and volume at 0 K. Springs kept the hot anions from pairing. So fast a quench leaves more disorder than a real glass has, and the composition may really crystallise or unmix.", "cell": "Number 2 of 6. One cell's values scatter about the glass's.", "atoms_in_the_cell": {"Al": 4, "Ba": 5, "N": 10, "O": 52, "Si": 28}, "structure": {"method": "A learned potential's quench, last relaxed in r²SCAN+rVV10 by our DFT code.", "cubic_cell_side_angstrom": 11.233, "positions_angstrom": {"Al": [[1.49, 3.62, 7.7], [10.7, 4.77, 9.3], [4.02, 0.25, 2.64], [4.27, 5.36, 11.08]], "Ba": [[4.33, 0.79, 7.55], [3.13, 8.39, 0.57], [0.81, 10.36, 3.69], [0.85, 6.4, 5.71], [7.68, 5.89, 9.88]], "N": [[8.49, 1.72, 3.02], [4.66, 7.33, 2.9], [5.57, 8.47, 7.26], [1.39, 8.08, 9.06], [2.1, 6.06, 3.48], [7.51, 9.92, 6.97], [4.4, 4.81, 4.51], [2.97, 10.45, 9.73], [6.59, 2.95, 3.95], [3.79, 7.71, 5.16]], "O": [[3.19, 6.82, 7.48], [5.52, 6.51, 0.38], [3.11, 9.39, 7.28], [5.17, 4.0, 10.5], [10.96, 0.88, 9.78], [4.53, 1.42, 10.57], [9.6, 8.71, 2.02], [10.17, 8.85, 8.06], [7.31, 8.26, 9.41], [7.17, 7.68, 2.07], [9.99, 10.94, 6.34], [9.36, 4.22, 8.18], [0.3, 8.93, 5.73], [0.94, 8.88, 1.6], [6.4, 10.77, 9.17], [1.22, 5.4, 8.46], [9.53, 5.56, 5.94], [6.8, 2.11, 9.71], [8.54, 0.3, 10.63], [0.9, 10.48, 7.84], [2.87, 4.18, 6.77], [2.56, 1.15, 3.09], [10.28, 6.52, 9.23], [10.46, 8.63, 10.7], [10.05, 1.99, 0.79], [1.67, 3.55, 2.09], [0.11, 3.79, 6.58], [7.72, 0.87, 5.5], [7.06, 5.33, 5.01], [4.33, 2.25, 5.64], [2.05, 3.19, 4.61], [7.87, 7.6, 5.87], [5.68, 0.74, 2.68], [1.93, 1.87, 8.17], [9.05, 6.76, 3.73], [9.14, 6.26, 1.18], [9.94, 4.5, 10.87], [6.25, 5.19, 2.54], [3.18, 5.36, 1.15], [6.09, 9.13, 4.59], [0.5, 5.68, 1.27], [9.94, 4.01, 2.32], [8.38, 0.94, 8.06], [10.6, 10.79, 0.89], [3.33, 6.3, 9.96], [0.03, 1.88, 3.23], [3.53, 10.98, 1.04], [1.99, 1.51, 10.85], [6.47, 2.55, 1.04], [0.55, 3.35, 9.39], [3.8, 9.94, 3.49], [8.95, 3.1, 5.61]], "Si": [[6.02, 4.53, 4.04], [10.04, 0.67, 11.1], [6.75, 8.75, 6.02], [10.86, 7.99, 9.27], [6.71, 9.29, 8.41], [1.05, 1.81, 9.56], [8.35, 6.28, 5.11], [1.87, 5.18, 2.07], [3.97, 8.07, 6.82], [9.93, 2.37, 2.35], [7.55, 0.7, 9.42], [5.69, 2.52, 10.84], [8.43, 0.05, 6.7], [1.62, 2.45, 3.25], [6.74, 1.93, 2.54], [3.22, 0.43, 10.84], [4.63, 8.66, 4.0], [10.76, 9.17, 0.95], [9.77, 4.07, 6.63], [10.25, 5.05, 1.09], [3.66, 6.32, 4.01], [2.1, 9.65, 8.58], [8.74, 7.38, 2.27], [3.47, 3.55, 5.4], [5.9, 6.66, 1.95], [10.96, 9.77, 6.96], [8.0, 2.22, 4.64], [2.27, 6.59, 8.8]]}}, "density": {"method": "The volume that VASP's r²SCAN+rVV10 gave after the learned potential's quench.", "known_error": "It was 4% from the measured density (root mean square) in 45 oxide glasses and dense films.", "g_per_cm3": 2.99}, "thermal_conductivity": {"method": "Calculated by the harmonic theory of Allen and Feldman, in r²SCAN+rVV10 without spin, by our plane-wave PAW DFT code. That relaxed the cell's atoms again at its volume, to 0.003 eV/Å, and found its force constants by perturbation theory, at 500 eV and Γ. They were interpolated to 4×4×4 wavevectors, with the long-ranged forces of the Born charges. A mode's diffusivity sums its couplings to the others by the heat flux, and we gave that sum's delta function a Gaussian's standard deviation of 1.5 meV, which is four spacings of the lower half of the modes. The modes have Bose–Einstein statistics, and the structure is frozen at every temperature. Anharmonicity, the long free paths of sound waves, any electrons' heat and a film's interfaces are left out.", "known_error": "It usually reads low, and it failed its check on films. For about 55 bulk oxide glasses at room temperature, it gave a median 0.8 of the measured value, and 0.65 to 1.1 for eight in ten. About a quarter of those were measured as diffusivities, which we multiplied by our own heat capacities. For 19 oxide and nitride films the median was 0.8 too, but that range was 0.5 to 1.6, and it predicted the changes between one laboratory's films no better than assuming none. In–Zn and In–Ga–Zn oxides read 0.45 to 0.75, and no oxide of Hf or Zr could be checked. Other temperatures are nearly unchecked, and the cold values can be much lower still, as Si₃N₄'s was at 100 K.", "at_300_k_w_per_m_k": 0.882, "along_x_y_and_z_at_300_k_w_per_m_k": [0.9, 0.884, 0.862], "by_temperature_w_per_m_k": {"100 K": 0.415, "150 K": 0.594, "200 K": 0.722, "250 K": 0.814, "300 K": 0.882, "400 K": 0.973, "500 K": 1.03, "600 K": 1.06}}, "dielectric_response": {"method": "Perturbation theory in r²SCAN+rVV10 by our DFT code, on a shifted 2×2×2 mesh, with the ions' part from the harmonic modes at Γ. One soft mode can dominate that part in a cell.", "known_error": "These weren't themselves checked against measurements. In 356 oxide cells both constants were a median 2% above those of a method in VASP, whose static constant erred by about 25% against measured oxides. That one was 1.6 to 1.8 times too high for five of nine films with much La or Zr, and only 0.4 to 0.6 of the four highest measured constants, those of Nb₂O₅, SrTa₂O₆, LaLuO₃ and a bismuth borate.", "electronic_dielectric_constant": 2.6, "static_dielectric_constant": 6.3, "mean_born_charges_e": {"Al": 2.83, "Ba": 2.61, "N": -2.11, "O": -1.76, "Si": 3.15}}, "run_times": ["r²SCAN+rVV10 relaxation, perturbation theory with a field and Allen–Feldman sums in our DFT code (99 atoms): 337 s on 16 vCPUs (AMD EPYC)."]}